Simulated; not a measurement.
{"formula": "BaRh2As2", "space_group": "I4/mmm", "property": "plasma frequency and Fermi velocity", "method": {"name": "r²SCAN", "program": "The DFT code and BoltzTraP2 26.3.1", "known_error": "In our tests on 28 metals, its plasma frequencies missed the measured ones by 13% in the median and were mostly too high, most of all in the magnets Fe and FeSn, at 1.7 and 2.6 times the measured."}, "notes": ["BoltzTraP2 interpolated the bands from 525 irreducible k-points. The sums over the Fermi surface are at 300 K, without spin–orbit coupling. The plasma frequency is Drude's, unscreened. All electrons are taken to have one mean free path λ, which isn't calculated. Correlations that make electrons heavier are left out."], "structure": {"cell": {"a": 4.053, "c": 13.035}, "sites": [["Ba", "2a", 0, 0, 0], ["Rh", "4d", 0, 0.5, 0.25], ["As", "4e", 0, 0, 0.355]], "relaxed_in": "r²SCAN", "starting_structure": "a calculated one from the Materials Project"}, "values": {"plasma_frequency_eV": 4.07, "rms_fermi_velocity_1e5_m_per_s": 4.64, "resistivity_times_mean_free_path_1e-16_ohm_m2": 14.7, "lowest_plasma_frequency_eV": 3.8, "highest_plasma_frequency_eV": 4.2, "resistivity_times_mean_free_path_along_best_axis_1e-16_ohm_m2": 13.7, "resistivity_times_mean_free_path_along_worst_axis_1e-16_ohm_m2": 17.2}, "ground_state": {"method": "r²SCAN", "program": "dft", "energy_above_hull_meV_per_atom": 0, "magnetic_order": "none"}, "notes_on_the_results": {"notes": ["The plasma frequency is 4.20 eV in the ab plane and 3.80 along c, with a root mean square of 4.07.", "The resistivity times λ is 13.7 × 10⁻¹⁶ Ω m² in the ab plane and 17.2 along c, with a harmonic mean of 14.7."]}, "run_times": {"this_property": ["r²SCAN single point with band energies, 4 runs (5 atoms, 400 k-points): from 8 s (bands at 87 k-points) to 26 s (bands at 320 k-points) on 4 vCPUs, summing to 66 s.", "r²SCAN single point with band energies (5 atoms, 400 k-points, bands at 525 k-points): 9 s on 16 vCPUs (Intel Xeon).", "BoltzTraP2, band interpolation and Boltzmann transport, 3 runs (5 atoms, 4 bands): from 5 s (87 irreducible k-points) to 7 s (525 irreducible k-points) on 4 vCPUs (AMD EPYC), summing to 18 s.", "Together these used 8.0 vCPU-minutes."]}}